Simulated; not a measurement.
{"formula": "TaW3", "space_group": "Immm", "property": "orbital make-up of the electronic states", "method": {"name": "r²SCAN, with Löwdin's projections of the states", "program": "our DFT code", "known_error": "In our tests on 61 crystals, our DFT code and VASP agreed within 0.05 eV on a centre and 1 point on a share nine times in ten, but another choice of orbitals often changes a share by 10 to 60% of itself, and typically moves a centre by 0.1 eV, or by 0.3 for an early metal's d and 0.7 for a metal's p."}, "notes": ["Our DFT code projects the states on free atoms' orbitals, made orthogonal by Löwdin's method, and our own script averages over energy, so counts and shares are approximate.", "A shell's centre is the mean energy of the middle 80% of its filled states, over all its element's atoms, and its marks are the means around their 10% and 90% points. Its count includes its share of the bonds, so a formally empty shell has one too.", "Energies are from the Fermi level, and states are counted down to −17 eV. A shell may have gaps between its marks, so its centre is a mean and needn't be a level. Weight in a distant band can pull a mark far out, and the centre too.", "Densities of states are of both spins, and are converged to about 5%, except beside narrow peaks and in dips. Those at the Fermi level are averaged over about 0.1 eV, so beside a steep edge they take in its tail.", "The rest of the states lies in shells that aren't named, such as most elements' outer s, or in no orbital, as between the atoms. Most metals' empty p shells aren't projected on, so their neighbours' counts and shares take in part of that weight.", "These states are calculated without spin–orbit coupling, which would split Ta 5d and W 5d."], "values": {"filled_shells": {"Ta 5d": {"electrons_per_atom": 4.0, "centre_eV": -2.53, "lower_mark_eV": -4.9, "upper_mark_eV": -0.7}, "W 5d": {"electrons_per_atom": 4.9, "centre_eV": -2.65, "lower_mark_eV": -4.8, "upper_mark_eV": -0.9}}, "states_at_the_fermi_level_per_eV_per_atom": 0.34, "mean_states_per_eV_per_atom_in_ranges_from_the_fermi_level": {"−1.5 to 0 eV": 0.9, "−0.3 to 0 eV": 0.39, "0 to 0.3 eV": 0.32, "0 to 1.5 eV": 0.44}, "shares_at_the_fermi_level_percent": {"W 5d": 57, "Ta 5d": 20, "the rest": 24}, "states_at_the_fermi_level_per_eV_per_atom_of_its_element": {"Ta 5d": 0.27, "W 5d": 0.26}}, "structure": {"cell": {"a": 3.196, "b": 4.516, "c": 9.052}, "sites": [["Ta", "2a", 0, 0, 0], ["W", "2c", 0.5, 0.5, 0], ["W", "4j", 0.5, 0, 0.2535]], "relaxed_in": "r²SCAN", "starting_structure": "a calculated one from the Open Quantum Materials Database"}, "ground_state": {"method": "r²SCAN", "program": "our DFT code", "energy_above_hull_meV_per_atom": 5, "magnetic_order": "none"}, "notes_on_the_results": {"notes": ["Within 1.5 eV of the Fermi level the density of states, per eV and atom and averaged over about 0.1 eV, is highest (1.66) at the lower end of that range. Within 1.5 eV of the Fermi level it is lowest (0.32) at +0.10 eV."]}, "run_times": {"this_property": ["Our DFT code, r²SCAN single point with density of states (4 atoms, 12×12×12 k-mesh, 22×22×22 k-mesh for the density of states): 18 s on 16 vCPUs (AMD EPYC)."]}}